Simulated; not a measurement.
{"formula": "FeAsP", "space_group": "Pmn2_1", "property": "second-order optical susceptibility", "method": {"name": "r²SCAN perturbation theory to third order, for the electrons at low frequency with the ions held", "program": "The DFT code, with our own scripts for the figures over directions", "known_error": "In our tests on CdTe, ZnGeP₂, GaAs and ZnO, whose gaps in r²SCAN are under 1.5 eV, the largest entries were 1.2, 1.2, 1.35 and 3.2 times those measured with infrared light (ZnO's by Zu et al., arXiv:2304.14532), and a smaller entry was far rougher."}, "notes": ["The response has local fields but no excitons, and keeps r²SCAN's own gap, which is about 0.6 eV on its k-mesh, though a mesh can miss the band edges.", "d is half of χ⁽²⁾, in Voigt's notation with x, y and z along a, b and c. Symmetry, and Kleinman's at low frequency, gives the entries that aren't listed, and all change sign in the inverted crystal.", "A powder's d is Kurtz and Perry's root mean square over orientations, which ignores phase matching. The largest d is a size, without its sign.", "The remaining notes are on the crystal's structure and ground state.", "r²SCAN puts the magnetic metals Cr, Fe and Co too low in energy beside many of their compounds, so one that has been made can seem unstable, most of all where that element is among its competing phases."], "values": {"powder_d_pm_per_V": 41.7, "largest_d_with_pump_and_harmonic_polarised_alike_pm_per_V": 52.4, "light_polarised_for_that_d": "at θ = 49° from z and φ = 90° from x", "d_pm_per_V": {"d32": 39.7, "d31": 34.7, "d33": 28.1}, "refractive_indices_for_light_polarised": {"along a": 4.315, "along b": 4.484, "along c": 4.711}, "miller_ratio_pm_per_V": 0.006}, "structure": {"cell": {"a": 2.797, "b": 5.095, "c": 5.797}, "sites": [["Fe", "2a", 0, 0.2327, 0], ["As", "2a", 0, 0.4207, 0.3725], ["P", "2a", 0, 0.0697, 0.6404]], "relaxed_in": "r²SCAN", "starting_structure": "a calculated one from the Alexandria database"}, "ground_state": {"method": "r²SCAN", "program": "dft", "energy_above_hull_meV_per_atom": 31, "magnetic_order": "none"}, "notes_on_the_results": {"notes": ["Miller's ratio is the powder's d over the cube of the mean linear susceptibility. The run bounds its own numerical error at 0.03 pm/V in an entry of d.", "The remaining notes are on the crystal's structure and ground state.", "At its size, the gap in r²SCAN is typically 20 to 40% too narrow, by our tests, and can be under half the real one."]}, "run_times": {"this_property": ["r²SCAN DFPT Raman tensors and χ⁽²⁾ with their ground state (6 atoms, 160 k-points, 840-point k-mesh for the density and further k-points of its own for the field's response): 4.1 min on 16 vCPUs (Intel Xeon)."]}}